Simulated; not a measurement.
{"fragment": "CH2", "formula": "CH2", "covered_by": "CH3*, 6 in the cell, or 5.3 a nm²", "face": "Mo(110)", "about": "Part of a network of reactions for the thermal atomic layer deposition of Mo on itself. The slab was cut from the crystal at rev-vdW-DF2's lattice (a = 3.149 Å), and is 6.7 Å thick, with its lowest 50% of atoms held. In rev-vdW-DF2's tests of this slab with Cl, CO and an adatom, a finer k-mesh than the energies' moved an energy of adsorption by up to 0.03 eV (1.5%), a wider cell (where the site was the same) by 0.02 eV (0.8%), and more held layers by 0.02 eV (0.9%), where the percentages are of those energies' mean size. ", "method": "Plane-wave PAW DFT in our DFT code. rev-vdW-DF2 made the structures and vibrations, from starts that learned potentials proposed, and r²SCAN+rVV10, optB88-vdW and RPBE are single points on those structures. optB88-vdW is close kin to rev-vdW-DF2, so their agreement shows little. RPBE has no dispersion, so it binds large fragments too weakly, to the slab and to each other. A star marks what is adsorbed. Energies are electronic, with no zero-point energy unless they say so. PET-MAD ran with D3 dispersion. The slab is Mo64, with its lowest 32 atoms held, in a cell of 1.12 nm² by 22.5 Å, with a dipole correction. Its k-mesh is 2×2 shifted for structures and 3×3 for energies, which are extrapolated from a Gaussian smearing of 0.2 eV. Each energy had a search for lower electronic states. rev-vdW-DF2's also tested for a magnet, and the other methods have spin only where it found one. In a bond or a structure the slab's atoms are marked (s) and the layer's (l), and z is from the slab's highest atom under the layer alone. Atoms count as bonded within 1.22 times the sum of their covalent radii plus 0.1 Å, and hollows of different stacking aren't told apart. Wavenumbers are with the slab held still, so by the reduced mass the stretch of a bond to one of its atoms is too low, by up to about half where that atom is much the lighter. The layer is held still too, so the stretch of a heavy atom's bond to one of its light atoms can be several times too low. The layer's copies are spectators, and whatever the equation names is added to them. Every structure has that same count, which stay whole on the slab but are arranged anew, and its energy is taken against the layer alone, as its own search arranged it, which needn't be the lowest way. What is added can squeeze the spectators into the rest of a small cell, which can cost more than on a wide face at this coverage. Only a metal atom that is added, bare or in a complex, may bond to spectators, and not if one of its ligands is their like. Any other bond to one counts as another species, and so as another step. Whether such a layer would form, or last at a process's temperature, isn't tested here.", "the_layer_alone_in_rev-vdW-DF2": {"copies_by_their_bonds": {"C to 3 Mo": 4, "C to 3 Mo; H to 1 Mo": 2}}, "known_errors": ["Against 9 binding energies of H, O and small molecules on Ru, Rh and Ir, derived from measurements, the mean absolute error was 0.33 eV (29% of the mean size) in rev-vdW-DF2, 0.49 (43%) in r²SCAN+rVV10, 0.33 (29%) in optB88-vdW and 0.29 (25%) in RPBE. In rev-vdW-DF2, all of them were too strong. RPBE's error is mostly that of NH₃ and two alkanes, which it binds too weakly or not at all. In rev-vdW-DF2, 7 differences between them of over 0.2 eV (0.61 on average) were 25% off, and 100% had the right sign. So rev-vdW-DF2 missed our pass mark (0.2 eV and 25%, with differences under 50% off and 85% right in sign). Trends between faces are barely tested. No measured case had a halogen, a precursor or a large ligand, or was on Mo or a compound.", "That check is of clean faces. Among spectators only two values were checked, water's binding among O on Ru and CO's barrier to burning among O on Rh (with 0.44 of a layer, against the measured 0.5), and the mean absolute error was 0.18 eV (20% of the mean size) in rev-vdW-DF2, 0.33 (37%) in r²SCAN+rVV10, 0.18 (21%) in optB88-vdW and 0.27 (30%) in RPBE. These are too few for a pass.", "A lower arrangement may exist. A fragment that is no step's reactant has seldom had such a start.", "Of 161 random states and tops on covered faces, a search twice as long from another seed found one lower by over 0.1 eV for 29 (18%), by 1.12 eV at most, and only a higher one for 25. It found one for 1 of the 2 that had none.", "In 14 random cases with no spin in the narrower cells, VASP's r²SCAN+rVV10 gave the saddles' heights over their two ends within 0.008 eV of this program's on average (1.0% of their mean size), and 0.04 eV at worst."], "search": "The learned potential PET-MAD relaxed 72 starts, and then 32 changes to the lowest. Some were set aside, as a spectator broke up (10 starts). Another learned potential relaxed the lowest again. DFT relaxed 5 of the proposed structures.", "reaction": "CH4(g) → CH2* + H2(g)", "its_energy_eV": {"covered": {"rev-vdW-DF2": 0.63, "r²SCAN+rVV10": 0.65, "optB88-vdW": 0.62, "RPBE": 1.13, "range": "0.51 eV, 67% of their mean size (0.03 eV without RPBE)", "signs": "agree"}, "clean": {"rev-vdW-DF2": 0.24, "r²SCAN+rVV10": 0.19, "optB88-vdW": 0.3, "RPBE": 0.71}}, "rise_from_the_clean_face_eV": {"rev-vdW-DF2": 0.39, "r²SCAN+rVV10": 0.46, "optB88-vdW": 0.32, "RPBE": 0.42, "range": "0.14 eV, 35% of their mean size (0.14 eV without RPBE)", "signs": "agree"}, "in_rev-vdW-DF2": {"bonded": "C to 4 Mo; H to 1 Mo", "bonded_on_the_clean_face": "C to 3 Mo; H to 1 Mo", "bonds_to_the_slab_Å": {"C1–Mo(s)": [2.17, 2.19, 2.46, 2.67], "H3–Mo(s)": [2.0]}, "own_bonds_Å": {"C1–H2": 1.1, "C1–H3": 1.19}, "bader_charge_e": -0.85, "bader_charges_e": {"C1": -0.82, "H2": 0.03, "H3": -0.06}, "work_function_eV": {"the_layer_alone": 3.56, "with_it": 3.69}, "wavenumbers_cm-1": "159 385 417 511 653 806 1377 2065 2940", "to_the_nearest_spectators_Å": ["C1–H(l) 2.56", "C1–H(l) 2.67", "H3–H(l) 2.85"], "structure_Å": "C1 0.00 0.00 1.35; H2 -0.37 -0.07 2.39; H3 1.15 0.20 1.58; Mo(s) -0.84 -1.44 -0.04; Mo(s) -1.67 1.22 0.01; Mo(s) 1.85 -1.41 0.03; Mo(s) 1.04 1.26 -0.11; H(l) -1.44 -1.98 2.11; H(l) -1.97 1.64 2.10; H(l) 3.88 0.82 2.15"}, "run_times": ["a search for a fragment's layers with the learned potential PET-MAD (128 atoms): 2,259 s on 16 vCPUs (AMD EPYC).", "anneals by molecular dynamics, and relaxations with a learned potential, and not DFT (88 atoms): 105 s on one shared H100.", "relaxations with a learned potential, and not DFT, 2 runs (88 to 91 atoms): 2 s each on one shared H100.", "rev-vdW-DF2 relaxation of a slab in our DFT code, 10 runs (88 to 91 atoms): 54 to 170 s each on 16 vCPUs (AMD EPYC, Intel Xeon).", "rev-vdW-DF2 single point on a slab in our DFT code, with a search for lower electronic states, 4 runs (88 to 91 atoms): 33 to 396 s each on 16 vCPUs (AMD EPYC).", "a search for a fragment's poses with the learned potential PET-MAD (67 atoms): 75 s on 16 vCPUs (AMD EPYC).", "a search for a fragment's poses among spectators with the learned potential PET-MAD (91 atoms): 504 s on 16 vCPUs (Intel Xeon).", "r²SCAN+rVV10 single point on a slab in our DFT code, with a search for lower electronic states, 2 runs (88 to 91 atoms): 438 to 522 s each on 16 vCPUs (Intel Xeon).", "optB88-vdW single point on a slab in our DFT code, with a search for lower electronic states, 2 runs (88 to 91 atoms): 44 to 45 s each on 16 vCPUs (AMD EPYC).", "RPBE single point on a slab in our DFT code, with a search for lower electronic states, 2 runs (88 to 91 atoms): 95 to 336 s each on 16 vCPUs (Intel Xeon).", "rev-vdW-DF2 force constants of an adsorbate by finite differences in our DFT code (91 atoms): 997 s on 16 vCPUs (Intel Xeon)."]}